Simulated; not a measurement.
{"formula": "C19H14Cl2O2", "space_group": "P-1", "property": "orbital make-up of the electronic states", "method": {"name": "r²SCAN+rVV10, with Löwdin's projections of the states", "program": "our DFT code", "known_error": "In our tests on 61 crystals, our DFT code and VASP agreed within 0.05 eV on a centre and 1 point on a share nine times in ten, but another choice of orbitals often changes a share by 10 to 60% of itself, and typically moves a centre by 0.1 eV, or by 0.3 for an early metal's d and 0.7 for a metal's p."}, "notes": ["Our DFT code projects the states on free atoms' orbitals, made orthogonal by Löwdin's method, and our own script averages over energy, so counts and shares are approximate.", "A shell's centre is the mean energy of the middle 80% of its filled states, over all its element's atoms, and its marks are the means around their 10% and 90% points. Its count includes its share of the bonds, so a formally empty shell has one too.", "What a shell has below the lowest energy that is counted, as in the 2s bands of N, O and F, is left out, so its count can be short.", "Energies are from the valence-band top, and states are counted down to −12 eV. A shell may have gaps between its marks, so its centre is a mean and needn't be a level. Weight in a distant band can pull a mark far out, and the centre too.", "The shares of the highest filled and the lowest empty state are means over any states that are degenerate with them. Those within 0.3 eV can differ, since a flatter band nearby can outweigh that state.", "The rest of the states lies in shells that aren't named, such as most elements' outer s, or in no orbital, as between the atoms.", "The remaining notes are on the crystal's structure and ground state.", "In a crystal of molecules, the gap in r²SCAN+rVV10 was typically 35 to 45% narrower than by G₀W₀ in our tests."], "values": {"filled_shells": {"C 2p": {"electrons_per_atom": 2.7, "centre_eV": -4.88, "lower_mark_eV": -9.1, "upper_mark_eV": -1.2}, "H 1s": {"electrons_per_atom": 0.7, "centre_eV": -6.17, "lower_mark_eV": -9.3, "upper_mark_eV": -3.0}, "O 2p": {"electrons_per_atom": 4.2, "centre_eV": -4.91, "lower_mark_eV": -8.9, "upper_mark_eV": -1.4}, "Cl 3p": {"electrons_per_atom": 5.1, "centre_eV": -3.38, "lower_mark_eV": -6.6, "upper_mark_eV": -1.8}}, "shares_within_0.3_eV_of_the_valence_band_top_percent": {"C 2p": 66, "O 2p": 18, "Cl 3p": 13, "H 1s": 2, "the rest": 1}, "shares_within_0.3_eV_of_the_conduction_band_bottom_percent": {"C 2p": 87, "H 1s": 4, "O 2p": 1, "the rest": 9}, "shares_of_the_highest_filled_state_percent": {"C 2p": 67, "O 2p": 15, "Cl 3p": 13, "H 1s": 3, "the rest": 1}, "shares_of_the_lowest_empty_state_percent": {"C 2p": 89, "H 1s": 3, "the rest": 8}}, "structure": {"cell": {"a": 8.306, "b": 9.639, "c": 11.099, "alpha": 86.39, "beta": 71.69, "gamma": 65.38}, "sites": [["C", "2i", 0.0042, 0.1378, 0.1086], ["C", "2i", 0.079, 0.0078, 0.1701], ["C", "2i", 0.1057, 0.1536, 0.9865], ["C", "2i", 0.1322, 0.6001, 0.018], ["C", "2i", 0.1607, 0.478, 0.1029], ["C", "2i", 0.1554, 0.1334, 0.5391], ["C", "2i", 0.1787, 0.3755, 0.1724], ["C", "2i", 0.2102, 0.1585, 0.6385], ["C", "2i", 0.2194, 0.9875, 0.4841], ["C", "2i", 0.2532, 0.8946, 0.1076], ["C", "2i", 0.2834, 0.0395, 0.9234], ["C", "2i", 0.3178, 0.5178, 0.6848], ["C", "2i", 0.3301, 0.0365, 0.6863], ["C", "2i", 0.3394, 0.8641, 0.5306], ["C", "2i", 0.3554, 0.9095, 0.9855], ["C", "2i", 0.3935, 0.8882, 0.6314], ["C", "2i", 0.3936, 0.0622, 0.7929], ["C", "2i", 0.4179, 0.3793, 0.3708], ["C", "2i", 0.4394, 0.5624, 0.6576], ["H", "2i", 0.0005, 0.9952, 0.2651], ["H", "2i", 0.1325, 0.7747, 0.842], ["H", "2i", 0.1327, 0.5594, 0.928], ["H", "2i", 0.1558, 0.2731, 0.6818], ["H", "2i", 0.1768, 0.9685, 0.4062], ["H", "2i", 0.1947, 0.2854, 0.2347], ["H", "2i", 0.2436, 0.6397, -0.0028], ["H", "2i", 0.207, 0.4818, 0.7116], ["H", "2i", 0.3102, 0.4474, 0.3284], ["H", "2i", 0.3513, 0.3858, 0.4739], ["H", "2i", 0.3876, 0.7506, 0.4871], ["H", "2i", 0.3837, 0.1788, 0.7923], ["H", "2i", 0.4594, 0.0153, 0.2254], ["H", "2i", 0.4924, 0.8201, 0.9392], ["O", "2i", 0.0451, 0.2782, 0.9202], ["O", "2i", 0.4896, 0.2264, 0.3169], ["Cl", "2i", 0.0009, 0.2889, 0.4839], ["Cl", "2i", 0.3472, 0.7305, 0.1841]], "relaxed_in": "r²SCAN+rVV10", "starting_structure": "a measured one from the Crystallography Open Database"}, "ground_state": {"method": "r²SCAN+rVV10", "program": "our DFT code", "energy_above_hull_meV_per_atom": 346, "magnetic_order": "none"}, "run_times": {"this_property": ["Our DFT code, r²SCAN+rVV10 single point with density of states (74 atoms, 36 k-points, 336-point k-mesh for the density of states): 6.3 min on 16 vCPUs (Intel Xeon)."]}}